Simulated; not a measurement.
{"title": "H₂O₂ breaking the Si–Si back bond of (*Si)₂(*SiH)SiH, on Si(100)-(2×1), with one H on each dimer atom (strained by -2%)", "sort": "cleavage of a back bond", "process": "chemical etching, by neutral molecules or atoms in a vacuum, with no ions, light or solvent", "equation": "(*Si)₂(*SiH)SiH + H₂O₂(g) → (*Si)(*SiH)SiH(OH) + *Si(OH)", "notation": "A star marks an atom that is bound to the rest of the solid, a dot a dangling bond, and (g) one molecule or atom in the gas.", "surface": "Si(100)-(2×1), with one H on each dimer atom. The slab was compressed by 2% along both directions of its plane, and its held atoms kept their heights.", "molecules": ["H₂O₂, hydrogen peroxide"], "series": [{"series": "A molecule breaks one of a surface atom's bonds (the proton's relay: none; the surface: Si(100)-(2×1), with one H on each dimer atom; the site: 1; the bond: to *Si (a back bond); the atom's end groups: H; the atom's bonds to the solid: 3; the strain, in %: -2)", "what_changes": "the etchant", "here": "H₂O₂"}, {"series": "A molecule breaks one of a surface atom's bonds (the etchant: H₂O₂; the proton's relay: none; the surface: Si(100)-(2×1), with one H on each dimer atom; the site: 1; the atom's end groups: H; the atom's bonds to the solid: 3; the strain, in %: -2; the kind of bond: one to the solid)", "what_changes": "the bond", "here": "to *Si (a back bond)"}, {"series": "A molecule breaks one of a surface atom's bonds (the etchant: H₂O₂; the proton's relay: none; the surface: Si(100)-(2×1), with one H on each dimer atom; the site: 1; the bond: to *Si (a back bond); the atom's end groups: H; the atom's bonds to the solid: 3)", "what_changes": "the strain, in %", "here": "-2"}], "method": {"slab": "The slab was cut from the bulk crystal, with 7 atomic layers and an H-capped back. The lowest 2 layers and their H are held. For this record DFT relaxed all but the 32 held atoms of the slab's 80 (Si₅₆H₂₄), in a periodic cell of 10.65 by 10.65 Å at 90° (1.14 nm²) that is 25 Å high. The cell's sides and the held atoms' places were set beforehand, with our DFT code, another plane-wave PAW code.", "dft": "Plane-wave PAW DFT in VASP 6.6.1, with a cutoff of 500 eV, a 2×2 mesh of k-points shifted from Γ by 0.5 and 0.5 of a step, Gaussian smearing of 0.01 eV and a dipole correction. Each gas is one molecule in a box, at the same cutoff. The PAW datasets are VASP's H_GW, O_GW_new and Si, whose projectors are applied in real space on slabs. Structures were converged on r²SCAN+rVV10's own forces, to 0.03 eV/Å unless a doubt says otherwise, by our optimiser, in which a learned potential only chooses the next point. Each energy is then a single point from a fresh start, with its total moment held at a whole number. Where a closed shell on a slab had orbitals that polarise easily, or a narrow gap, a start with opposed moments was tried too, and a triplet if that won, if the gap was narrow or, in r²SCAN+rVV10, if one atom had filled and empty levels close together. A molecule with a small gap was tried at other total moments. Other methods began from r²SCAN+rVV10's moments, and on a slab kept an open shell's total. The lowest state is given, and that search can miss a lower one. The values in HSE06-D3(BJ), rev-vdW-DF2 and RPBE are such single points on r²SCAN+rVV10's structures, and not those methods' own minima or saddles. RPBE has no dispersion term, so can put a state that dispersion binds, as it does a large adsorbed molecule, far too high. Short launches in RPBE start each run, seed its spins, and print the charges of r²SCAN+rVV10's orbitals, which they then hold still. Their energies and forces, of which VASP can warn, aren't used. HSE06's exact exchange is on VASP's coarser grid (PRECFOCK = Fast), which by an estimate puts about 1% of such cases off by 0.02 to 0.05 eV, or over 10% of a small value.", "search": "Paths were searched with the potential PET-MAD (PET-MAD-S 1.6, learned from r²SCAN without spin), with D3(BJ) added. From 2 choices of reacting atoms it relaxed 80 poses with the bonds half made, tried to climb from 16 of them to saddles, and drove the bonds from 26 other starts, and found 0 paths. A path, or another reaction altogether, may exist. Beside those counts, a second search from 40 new starts, with another learned potential, offered DFT no further path. Paths that begin after some other reaction were refused. That was so for 3 of the first search's tries, so another reaction may come first. Products with no other broken bond were also sought from every side of the bond. In a further try DFT led the etchant to the bond along 1 open line, which PET-MAD had helped to choose. On a line, one of the etchant's atoms was held near points 0.2 Å apart while the rest relaxed roughly, and was then let go. Saddles were sought freely from the humps of any line that ended as asked. Of 1 start, none gave the step's new bonds with no other change, and 1 took the etchant to another atom or bond.", "zero_point_terms": "They are harmonic, from the vibrations of 14 atoms at and around the reacting bonds, with all the others held. DFT's are from central differences of 0.03 Å, which soften the turning of an X–H, so that a free H₂'s or HF's reads up to about 200i cm⁻¹. "}, "known_errors": ["Where 17 saddles from the same search were set against experiments, mostly for small molecules on silicon and metals, r²SCAN+rVV10's energy from the gas was off by 0.38 eV on average (70% of their mean size), and too low in 16. Against seven measured activation energies of eliminations from silanes, halodisilanes and germanes in the gas, r²SCAN+rVV10 with zero-point terms was off by 0.18 eV on average (8%), and missed our mark on the changes between like reactions (0.28 eV off, or about 100% of their mean size). On those molecules ωB97M-V (7%) and CCSD(T) (5%) met our marks. The highest step of one atom's removal didn't predict the measured activation energies of eight whole etches of Si and SiO₂, and missed our mark. Three of those, all by halogens or their atoms, had a stage for which no path to a stable product was found, and the other five were off by 0.8 eV on average (about 80%). These checks, and any counts of repeated searches, are from calculations in our DFT code, another code. The quickest 26 of 28 steps that were searched afresh in both codes had the same sort of outcome, though in one a search found only a part of the path. Their r²SCAN+rVV10 barriers and other energies differed by a mean 0.018 eV (under 2%), and by at most 0.05 eV but for two reaction energies (0.13 and 0.28 eV), whose searches probably found different products. The other 2 weren't compared.", "In a random 44 steps with a whole barrier, a harder search from another seed moved that by a mean 0.04 eV (3%), and lowered no highest saddle by over 0.05 eV, but in two it found only a barrier 0.3 or 0.5 eV (5 or 48%) higher. Of eight with a partial or stray path, it lowered one by 1.05 eV (75% of those barriers' mean). Of 11 with no barrier, it gave a saddle in one. ", "Energies are electronic ones, extrapolated to no smearing, with no zero-point, thermal or entropy terms and no spin–orbit coupling. They hold for this slab and coverage, and the slab's size wasn't varied for this case."], "doubts": ["In this step both of the molecule's halves form new bonds. A step in which one atom is taken and the rest escapes as a radical wasn't searched, and may be easier.", "This is the flat monohydride, whereas a wafer that was last cleaned in HF is rougher and richer in H."], "reacting_bonds": {"mechanism_searched": "The reacting Si atom gains OH, and the Si atom from which it parts gains OH.", "where_the_product's_search_began": "directly", "bonds_to_form": ["Si49–O81", "Si48–O82"], "bonds_to_break": ["O81–O82", "Si49–Si48"]}, "outcome": "No path for this step was found, so the barrier is unknown. The search ended thus: “The search with the potential found no path.” The product is the lowest that a separate search with the potential found, relaxed by DFT.", "values": [{"quantity": "barrier", "definition": "No path was found.", "eV": null}, {"quantity": "reaction energy", "definition": "The energy of the surface after the step less that of the reactants apart. It's negative where the step releases energy.", "eV": {"r²SCAN+rVV10": -4.0, "HSE06-D3(BJ)": -3.83, "rev-vdW-DF2": -3.72, "RPBE": -3.01}, "agreement": "The slab's 3 methods with dispersion agree on the sign, and span 0.28 eV, or 7% of r²SCAN+rVV10's value. RPBE, without dispersion, has the same sign as r²SCAN+rVV10.", "zero_point_term_to_add_eV": {"r²SCAN+rVV10": 0.07}}], "states": {"about": "All of these are r²SCAN+rVV10's, unless a key names another method. An atom's number is its place in the cell, and a bonded neighbour is any atom within about 1.3 times the sum of the covalent radii, which at a saddle can be a mere contact. Energies count from the surface before the step, with any arriving gas far away. Stiff vibrations are the harmonic ones above 1300 cm⁻¹, of the atoms around the reacting bonds alone. A slab's gap and edges are those of the whole thin slab at its k-points, surface states and underside included, so they aren't the material's own. Those points omit Γ, so they can overstate even the slab's gap, and serve only to compare states. Where a molecule has no bound empty level, its LUMO is a state of its box. The dipole is the whole cell's, and is positive where its positive end is on top. Bader's charges are left out where their basins were doubtful, and on a slab with covalent bonds between like atoms, where their signs can mislead. Hirshfeld's are on another scale, and are usually several times smaller. ", "in_order": [{"state": "the surface before the step", "is": "a minimum", "lengths_Å": {"Si49–Si48": 2.33}, "stiff_vibrations_per_cm": [2156, 2158, 2164], "bonded_neighbours_Å": {"Si48": "Si36 2.33, Si49 2.33, Si56 2.33, Si33 2.35", "Si49": "H73 1.49, Si48 2.33, Si41 2.33, Si52 2.40"}, "hirshfeld_charges_e": {"Si48": -0.01, "Si49": 0.07}, "gap_eV": {"r²SCAN+rVV10": 1.65, "HSE06-D3(BJ)": 2.11}, "band_edges_from_the_vacuum_eV": {"r²SCAN+rVV10": {"highest_filled": -5.05, "lowest_empty": -3.39}, "HSE06-D3(BJ)": {"highest_filled": -5.29, "lowest_empty": -3.18}}, "dipole_e_Å": 0.04}, {"state": "the arriving gas", "is": "a molecule of H₂O₂", "lengths_Å": {"O81–O82": 1.45}, "stiff_vibrations_per_cm": [1326, 1430, 3721, 3733], "bonded_neighbours_Å": {"O81": "H83 0.97, O82 1.45", "O82": "H84 0.97, O81 1.45"}, "hirshfeld_charges_e": {"O81": -0.16, "O82": -0.16}, "homo_lumo_gap_eV": {"r²SCAN+rVV10": 5.91, "HSE06-D3(BJ)": 7.35}}, {"state": "the surface after the step", "is": "a minimum", "energy_eV": -4.0, "lengths_Å": {"Si49–O81": 1.68, "Si48–O82": 1.71, "O81–O82": 2.34, "Si49–Si48": 3.5}, "stiff_vibrations_per_cm": [1913, 2139, 2141, 3677, 3835], "bonded_neighbours_Å": {"Si48": "O82 1.71, Si56 2.32, Si33 2.33, Si36 2.33", "Si49": "H73 1.53, O81 1.68, O82 2.07, Si52 2.38, Si41 2.39", "O81": "H83 0.96, Si49 1.68", "O82": "H84 0.97, Si48 1.71, Si49 2.07"}, "hirshfeld_charges_e": {"Si48": 0.15, "Si49": 0.22, "O81": -0.3, "O82": -0.21}, "gap_eV": {"r²SCAN+rVV10": 1.66, "HSE06-D3(BJ)": 2.12}, "band_edges_from_the_vacuum_eV": {"r²SCAN+rVV10": {"highest_filled": -4.89, "lowest_empty": -3.23}, "HSE06-D3(BJ)": {"highest_filled": -5.14, "lowest_empty": -3.02}}, "dipole_e_Å": 0.16, "other_bonds_since_the_reactants": "Si49–O82 formed"}]}, "structures": {"about": "Positions in Å of the reacting groups and the atoms that hold them, with the vacuum along +z. The minima and saddles are r²SCAN+rVV10's. The slab is periodic in its plane, so two bonded atoms may be printed a cell apart.", "the surface before the step": "Si33 0.00 5.33 12.53; Si36 2.66 2.66 12.30; Si41 4.06 6.59 13.80; Si48 1.40 3.93 13.80; Si49 3.15 4.84 15.05; Si52 4.84 3.15 15.05; Si56 0.48 2.18 15.05; H73 2.75 5.24 16.43", "the surface after the step": "Si33 -0.06 5.32 12.45; Si36 2.71 2.72 12.35; Si41 4.13 6.58 13.90; Si48 1.22 3.86 13.74; Si49 3.84 5.07 15.72; Si52 4.94 3.04 15.14; Si56 0.42 2.09 15.01; H73 5.13 5.48 16.42; O81 2.86 5.24 17.08; O82 1.92 4.82 14.97; H83 3.37 5.50 17.85; H84 1.39 4.86 15.79"}, "run_times": ["r²SCAN+rVV10 relaxation in VASP, with the learned potential PET-MAD choosing the steps (80 atoms): 462 s on 16 vCPUs (AMD EPYC).", "r²SCAN+rVV10 single point in VASP, after a rough start in RPBE, 15 runs (80 to 84 atoms): 173 to 1,994 s each on 32 vCPUs (AMD EPYC, Intel Xeon).", "search for the step's paths with the learned potential PET-MAD and D3(BJ), 2 runs (84 atoms): 2,185 to 5,096 s each on 16 vCPUs (AMD EPYC).", "starts for a second search with the learned potential PET-MAD and D3(BJ), 2 runs (84 atoms): 250 to 265 s each on 8 vCPUs (AMD EPYC).", "searches for saddles and their ends with a learned potential, and not DFT, 2 runs (84 atoms): 38 to 194 s each on one shared H100.", "search for the lowest product with the learned potential PET-MAD and D3(BJ) (84 atoms): 353 s on 16 vCPUs (AMD EPYC).", "r²SCAN+rVV10 relaxation in VASP, with the learned potential PET-MAD choosing the steps, 8 runs (80 to 84 atoms): 217 to 2,407 s each on 32 vCPUs (AMD EPYC, Intel Xeon).", "r²SCAN+rVV10 relaxation of a molecule in VASP, with the learned potential PET-MAD choosing the steps (4 atoms): 272 s on 8 vCPUs (AMD EPYC).", "r²SCAN+rVV10 single point of a molecule in VASP, after a rough start in RPBE (4 atoms): 99 s on 8 vCPUs (AMD EPYC).", "rev-vdW-DF2 single point of a molecule in VASP, after a rough start in RPBE (4 atoms): 37 s on 8 vCPUs (AMD EPYC).", "RPBE single point of a molecule in VASP, after a rough start in RPBE (4 atoms): 22 s on 8 vCPUs (AMD EPYC).", "HSE06-D3(BJ) single point of a molecule in VASP, after a rough start in RPBE (4 atoms): 30 s on 8 vCPUs (AMD EPYC).", "rev-vdW-DF2 single point in VASP, after a rough start in RPBE, 5 runs (80 to 84 atoms): 160 to 1,789 s each on 16 vCPUs (AMD EPYC, Intel Xeon).", "RPBE single point in VASP, after a rough start in RPBE, 5 runs (80 to 84 atoms): 121 to 701 s each on 16 vCPUs (AMD EPYC, Intel Xeon).", "HSE06-D3(BJ) single point in VASP, after a rough start in RPBE, 5 runs (80 to 84 atoms): 921 to 10,257 s each on 32 vCPUs (AMD EPYC, Intel Xeon).", "r²SCAN+rVV10 force constants by finite differences in VASP, 6 runs (80 to 84 atoms): 2,397 to 11,418 s each on 32 vCPUs (AMD EPYC, Intel Xeon).", "r²SCAN+rVV10 force constants by finite differences in VASP (4 atoms): 442 s on 8 vCPUs (AMD EPYC).", "r²SCAN+rVV10 search for saddles and their ends in VASP, with the learned potential PET-MAD choosing the steps, 2 runs (84 atoms): 6,808 to 18,015 s each on 32 vCPUs (AMD EPYC).", "search for open lines to the bond with the learned potential PET-MAD and D3(BJ) (84 atoms): 753 s on 16 vCPUs (AMD EPYC).", "r²SCAN+rVV10 search for a direct attack in VASP, with the learned potential PET-MAD choosing the steps (84 atoms): 2,012 s on 32 vCPUs (AMD EPYC).", "search for an intact product with the learned potential PET-MAD and D3(BJ) (84 atoms): 564 s on 16 vCPUs (AMD EPYC)."]}